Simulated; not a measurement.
{"film": "amorphous In–Ga–Zn oxide (In:Ga:Zn = 2:1:1)", "defect": "one added H", "method": "Plane-wave PAW DFT in VASP 6.6.1, with the potentials In_d, Ga_d_GW, Zn, O and H, at 450 eV, in a periodic amorphous cell of about 72 metal atoms, made self-consistent at the one k-point (¼, ¼, ¼). Each run begins with a rough one in PBEsol, which in a charged cell gives a BRMIX warning, as it starts from neutral atoms. Every run is a single point at a structure that r²SCAN relaxed in our DFT code, in a cell that a learned potential had quenched. A defect's structure is a minimum from a search about one site. It needn't be the lowest there, nor its charge the stable one. The cell has one defect for about 100 O, and a uniform background cancels any charge. Its O are matched to the perfect film's by the least movement, which also names any vacant site, and a distance from the defect is from the nearest of that site and its H. r²SCAN and LAK are meta-GGAs, and HSE06 is a screened hybrid. A quadrupole coupling, as NMR sees it, is C_Q = eQV_zz/h, where V_zz is the largest principal value in size of the electric field gradient at the nucleus, with the atoms at rest and no spin. η is that tensor's asymmetry, from 0 to 1, and near 1 the sign of C_Q means little. Q is 2.85783 for ²H, −25.58 for ¹⁷O, 772 for ¹¹⁵In, 107 for ⁷¹Ga and 122 for ⁶⁷Zn, in mb (Pyykkö, Mol. Phys. 116, 1328, 2018), the last good to 8%. The cores are frozen, so their polarisation is left out. The atoms described are any H, any hydroxyl's O, the nearest metal to any H on metal and, where electrons are trapped, the nearby metal or pair of metals whose spheres gain most s electrons in r²SCAN. Beside an H, those must also match the metals that hold the electrons in our DFT code. If that leaves no O or no metal, the most changed one is added, which is that within 4 Å whose 1s level the defect moves most, up or down. In, Ga and Zn count as bonded to O within 2.65, 2.35 and 2.5 Å, and to H within 2.45, 2.2 and 2.25, and H to O within 1.3.", "film's_making": "The film is modelled by 8 cubic, periodic and stoichiometric cells of 171 atoms, with no surface and no hydrogen of their own. A learned potential cooled each from a melt, at 10 K/ps from 1,900 to 700 K, at no pressure. r²SCAN relaxed the cells to zero pressure, though a cube keeps a shear stress of about 1 GPa, and aged them: it put a vacancy (neutral, and +2) or a proton at each O, or a hydride beside each metal atom, relaxed, undid that and relaxed again, and kept any form that was over 0.04 eV lower with no O–O or metal–metal bond. A wider search can still find lower ones. A sputtered or ALD film isn't made so, and its structure may differ.", "known_errors": "Against PySCF's r²SCAN with all electrons in 11 small molecules, the gradients at In, Ga and Zn were on average 10 to 12% too small with the usual potentials, and 2 to 4% with semicore ones, which free the next s and p shells. With either they were about 4% too small at O, and 3% too large at H. In four cells of amorphous InGaZnO₄, semicore potentials raised In's by 10%, Ga's by 9% and Zn's by 4%. No value here is corrected for that. In five defects' cells with the usual potentials, a cutoff of 600 eV or four k-points moved an element's in r²SCAN by under 1% on average. No larger cell was tried, and no second code has repeated a film.", "lab_check": "Against seven measured couplings of Zn, Ga and O in crystalline oxides and hydroxides, r²SCAN's median miss was 20%, which misses our bar of 15%, LAK's 20% and HSE06's 18%. r²SCAN's were 20 to 26% too small at three Ga, 43% at the one Zn, and up to 17% too large at three O. With semicore potentials, which we tried afterwards, its median miss was 18%. We found none at In or H, or in a film.", "series": "Quadrupole couplings: added H atoms in amorphous In–Ga–Zn oxide (In:Ga:Zn = 2:1:1)", "cell": {"name": "cell 5, site 170", "atoms_with_no_defect": "In36 Ga18 Zn18 O99", "side_Å": 13.19, "film's_density_g/cm³": 6.1}, "charge": "−1", "hydrogen_is": "H on metal", "atoms_within_4_Å_of_the_defect_or_described_below,_by_their_numbers_in_this_cell,_xyz_in_Å": "H 171: 0.00 0.00 0.00; Zn 59: 1.04 1.16 -0.61; In 25: -1.15 0.83 1.35; O 85: -1.13 -1.37 1.66; O 127: -0.21 2.50 0.28; O 128: 0.01 -2.04 -1.53; O 122: 2.62 0.44 0.39; Ga 38: -1.09 -0.83 -2.34; O 151: -0.85 0.99 -2.44; O 120: -2.80 1.39 -0.05; In 5: -1.31 -2.87 -0.07; O 157: 0.22 0.96 3.05; O 112: -2.62 -1.35 -1.28; In 27: 2.21 0.57 2.34; O 170: 2.02 1.33 -2.27; Zn 67: 0.54 -2.39 2.24; In 17: -1.69 2.71 -1.38; Zn 60: -3.78 -0.21 -0.21; O 130: 2.38 -1.70 2.42; Ga 52: 3.86 -0.60 -0.45; O 143: 3.15 -1.63 -1.76; O 118: 0.31 -3.86 0.99", "about_this_form": ["This form came from a search for H on metal, which usually isn't the lowest at this charge: in r²SCAN a hydroxyl beside a metal–metal bond is often lower."], "nuclei": [{"nucleus": "²H of atom 171", "is": "an H on metal", "neighbours_(and_how_many_O_each_metal_has)": "Zn at 1.67 Å (3 O), In at 1.96 Å (5 O); nearest O at 2.43 and 2.52 Å", "C_Q_MHz": {"r²SCAN": 0.041, "LAK": 0.042, "HSE06": 0.042}, "η": {"r²SCAN": 0.68, "LAK": 0.69, "HSE06": 0.67}}, {"nucleus": "¹⁷O of atom 127", "is": "the most changed O within 4 Å", "neighbours_(and_how_many_O_each_metal_has)": "Zn at 2.03 Å (3 O), Zn at 2.04 Å (4 O), In at 2.19 Å (5 O), In at 2.23 Å (6 O)", "from_the_defect_Å": 2.52, "in_the_perfect_film": "Zn at 1.89 Å (4 O), In at 2.12 Å (5 O), Zn at 2.21 Å (4 O), In at 2.29 Å (6 O)", "moved_from_there_Å": 0.19, "in_the_perfect_film_in_r²SCAN": {"C_Q_MHz": 2.64, "η": 0.12}, "C_Q_MHz": {"r²SCAN": 1.8, "LAK": 1.69, "HSE06": 1.79}, "η": {"r²SCAN": 0.54, "LAK": 0.57, "HSE06": 0.49}}, {"nucleus": "⁶⁷Zn of atom 59", "is": "the nearest metal to an H on metal", "neighbours": "O at 1.94, 2.01 and 2.03 Å; H at 1.67 Å; nearest metal In at 2.95 Å", "from_the_defect_Å": 1.67, "in_the_perfect_film": "O at 1.89, 1.95, 1.96 and 2.13 Å; nearest metal Ga at 2.72 Å", "moved_from_there_Å": 0.58, "in_the_perfect_film_in_r²SCAN": {"C_Q_MHz": -25.6, "η": 0.88}, "C_Q_MHz": {"r²SCAN": -22.1, "LAK": -22.6, "HSE06": -23.1}, "η": {"r²SCAN": 0.93, "LAK": 0.92, "HSE06": 0.9}}], "other_atoms_within_4_Å": {"columns": "the atom (and its neighbours), its distance from the defect in Å, C_Q in MHz in the perfect film in r²SCAN, the same here in r²SCAN, LAK and HSE06, and η here in r²SCAN", "rows": ["In 25 (5 O and 1 H, was 5 O) 1.96 -156 -94 -90 -98 0.65", "O 85 (In2Zn2) 2.43 -4.35 -3.08 -2.97 -3.17 0.45", "O 128 (In2Ga) 2.55 4.99 5.51 5.16 5.78 0.70", "O 122 (InGaZn) 2.69 5.73 5.88 5.49 6.09 0.66", "Ga 38 (4 O) 2.71 -21.2 -22.7 -22.7 -23.5 0.31", "O 151 (In2Ga) 2.76 5.05 4.79 4.51 5.03 0.67", "O 120 (In3Zn) 3.13 1.60 1.77 1.65 1.83 0.80", "In 5 (6 O) 3.15 209 207 204 218 0.85", "O 157 (In2Zn2) 3.21 -1.61 -1.80 -1.73 -1.89 0.43", "O 112 (In2GaZn) 3.22 -3.98 -3.85 -3.71 -3.92 0.27", "In 27 (5 O) 3.27 -309 -305 -303 -322 0.28", "O 170 (InGaZn) 3.32 4.02 4.79 4.51 4.96 0.39", "Zn 67 (4 O) 3.32 20.7 23.7 24.2 24.2 0.49", "In 17 (6 O) 3.48 92 101 99 108 0.51", "Zn 60 (4 O) 3.80 17.3 17.2 17.5 17.5 0.75", "O 130 (In3Zn) 3.80 -2.33 -2.40 -2.27 -2.50 0.41", "Ga 52 (4 O) 3.93 -18.6 -19.5 -19.5 -20.2 0.42", "O 143 (In2Ga) 3.96 5.01 5.07 4.75 5.25 0.41", "O 118 (In2Zn) 3.99 5.16 4.96 4.60 5.22 0.94"]}, "run_times": ["r²SCAN ground state, with core levels and field gradients, in VASP, 2 runs (171 to 172 atoms): 750 to 950 s each on 16 vCPUs (AMD EPYC, Intel Xeon).", "LAK ground state, with core levels and field gradients, in VASP (172 atoms): 830 s on 16 vCPUs (Intel Xeon).", "HSE06 ground state, with core levels and field gradients, in VASP (172 atoms): 3,554 s on 16 vCPUs (AMD EPYC)."]}